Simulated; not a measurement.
{"formula": "VCo3", "space_group": "P6_3/mmc", "property": "relaxed structure and ground state", "method": {"name": "BLYP", "program": "dft", "in_general": "The crystal is relaxed with density functional theory in a plane-wave PAW code, using BLYP, a GGA functional, with spin. DFT starts from a learned potential's guess (PET-MAD or PET-OMat) where that lies near the starting structure, and from the starting structure too where the guess goes far. A few collinear magnetic orders are tried wherever a moment survives, and the relaxation keeps the starting symmetry unless such an order lowers it. All this is at 0 K, for perfectly ordered crystals, without zero-point energy, spin–orbit coupling, a Hubbard U or long-range dispersion forces."}, "structure": {"cell": {"a": 5.041, "c": 12.281}, "sites": [["V", "2b", 0, 0, 0.25], ["V", "4f", "1/3", "2/3", 0.0896], ["Co", "6h", 0.5044, 0.0088, 0.25], ["Co", "12k", 0.166, 0.332, 0.5826]], "relaxed_in": "BLYP", "starting_structure": "a calculated one from the Materials Project", "before_relaxation": {"space_group": "P6_3/mmc", "cell": {"a": 4.924, "c": 12.012}, "sites": [["V", "2b", 0, 0, 0.25], ["V", "4f", "1/3", "2/3", 0.089], ["Co", "6h", 0.5047, 0.0094, 0.25], ["Co", "12k", 0.1662, 0.3324, 0.5825]]}}, "values": {"volume_Å3_per_atom": 11.26, "density_g_per_cm3": 8.39, "formation_energy_eV_per_atom": -0.17, "band_gap_eV": 0.0, "magnetic_order": "none"}, "notes_on_the_results": {"notes": ["Relaxed VCo₃: space group P6_3/mmc, 24 atoms in the primitive cell, 11.26 Å³ per atom, 8.39 g/cm³", "Neighbours: V1 has 12 Co at 2.52 Å [anticuboctahedron]. V2 has 12 Co (3 at 2.47, 6 at 2.52 and 3 at 2.57 Å) [cuboctahedron]. Co1 has 8 Co (2 at 2.45, 4 at 2.51 and 2 at 2.59 Å) and 4 V (2 at 2.47 and 2 at 2.52 Å) [anticuboctahedron]. Co2 has 8 Co (2 at 2.49, 4 at 2.51 and 2 at 2.53 Å) and 4 V (3 at 2.52 and 1 at 2.57 Å) [cuboctahedron]. The shortest V–V distance is 3.51 Å.", "Formation energy: −0.170 eV per atom, from bcc V (space group Im-3m) and ferromagnetic hcp Co (space group P6_3/mmc).", "Magnetism: no moments. No lower state came from starting with parallel or opposed spins.", "Band gap (BLYP): none, so it is a metal. The density of states at the Fermi level, averaged over about 0.1 eV, is 0.76 per eV per atom."]}, "run_times": {"this_calculation": ["BLYP single point, 11 runs (24 atoms): from 10 s (147 k-points, light settings) to 56 s (147 k-points, spin-polarised, light settings) on 4 vCPUs (AMD EPYC), summing to 5.0 min.", "BLYP single point, 3 runs (spin-polarised, light settings): from 11 s to 59 s (both of those: 24 atoms, 147 k-points) on 16 vCPUs, summing to 1.9 min.", "BLYP relaxation (24 atoms, 192 k-points, 6 steps): 17 s on 16 vCPUs (AMD EPYC).", "BLYP single point with band energies (24 atoms, 256 k-points, bands at 104 k-points): 23 s on 16 vCPUs (AMD EPYC).", "Together these used 61 vCPU-minutes."]}}